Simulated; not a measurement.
{"formula": "Ba2LuCu3O7", "space_group": "Pmmm", "property": "plasma frequency and Fermi velocity", "method": {"name": "r²SCAN", "program": "The DFT code and BoltzTraP2 26.3.1", "known_error": "In our tests on 28 metals, its plasma frequencies missed the measured ones by 13% in the median and were mostly too high, most of all in the magnets Fe and FeSn, at 1.7 and 2.6 times the measured."}, "notes": ["BoltzTraP2 interpolated the bands from 296 irreducible k-points. The sums over the Fermi surface are at 300 K, without spin–orbit coupling. The plasma frequency is Drude's, unscreened. All electrons are taken to have one mean free path λ, which isn't calculated. Correlations that make electrons heavier are left out.", "These are the figures of the magnetic order that is given, and can change much with that order.", "The remaining notes are on the crystal's structure and ground state.", "Without a U, r²SCAN can turn an insulating oxide or halide with moments into a metal.", "r²SCAN can give a metal moments that are too large, or that the real one lacks, and can choose the wrong order."], "values": {"plasma_frequency_eV": 2.2, "rms_fermi_velocity_1e5_m_per_s": 3.54, "resistivity_times_mean_free_path_1e-16_ohm_m2": 38.3, "lowest_plasma_frequency_eV": 0.63, "highest_plasma_frequency_eV": 3.27, "resistivity_times_mean_free_path_along_best_axis_1e-16_ohm_m2": 18.5, "resistivity_times_mean_free_path_along_worst_axis_1e-16_ohm_m2": 333}, "structure": {"cell": {"a": 3.798, "b": 3.856, "c": 11.611}, "sites": [["Ba", "2q", 0, 0, 0.317], ["Lu", "1a", 0, 0, 0], ["Cu", "1h", 0.5, 0.5, 0.5], ["Cu", "2t", 0.5, 0.5, 0.1428], ["O", "1d", 0.5, 0, 0.5], ["O", "2r", 0, 0.5, 0.1188], ["O", "2s", 0.5, 0, 0.1193], ["O", "2t", 0.5, 0.5, 0.3405]], "relaxed_in": "r²SCAN", "starting_structure": "a calculated one from the Materials Project"}, "ground_state": {"method": "r²SCAN", "program": "dft", "energy_above_hull_meV_per_atom": 21, "magnetic_order": "antiferromagnetic"}, "notes_on_the_results": {"notes": ["The plasma frequency is 3.27 eV along b, 1.83 along a and 0.63 along c, with a root mean square of 2.20. On their own k-mesh, these sums have 0.19 states per eV and atom at the Fermi level.", "The resistivity times λ is 18.5 × 10⁻¹⁶ Ω m² along b, 47.1 along a and 333 along c, with a harmonic mean of 38.3."]}, "run_times": {"this_property": ["r²SCAN single point with band energies, 7 runs (26 atoms, 243 k-points, spin-polarised): from 53 s (bands at 50 k-points) to 1.8 min (bands at 296 k-points) on 16 vCPUs (AMD EPYC), summing to 9.4 min.", "BoltzTraP2, band interpolation and Boltzmann transport, 3 runs (26 atoms, 14 bands): from 4 s (110 irreducible k-points) to 5 s (296 irreducible k-points) on 4 vCPUs (AMD EPYC), summing to 14 s.", "Together these used 2.5 vCPU-hours."]}}